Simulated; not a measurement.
{"formula": "Co3Ir", "space_group": "P-6m2", "property": "orbital make-up of the electronic states", "method": {"name": "r²SCAN, with Löwdin's projections of the states", "program": "our DFT code", "known_error": "In our tests on 61 crystals, our DFT code and VASP agreed within 0.05 eV on a centre and 1 point on a share nine times in ten, but another choice of orbitals often changes a share by 10 to 60% of itself, and typically moves a centre by 0.1 eV, or by 0.3 for an early metal's d and 0.7 for a metal's p."}, "notes": ["Our DFT code projects the states on free atoms' orbitals, made orthogonal by Löwdin's method, and our own script averages over energy, so counts and shares are approximate.", "A shell's centre is the mean energy of the middle 80% of its filled states, over all its element's atoms, and its marks are the means around their 10% and 90% points. Its count includes its share of the bonds, so a formally empty shell has one too.", "Energies are from the Fermi level, and states are counted down to −12 eV. A shell may have gaps between its marks, so its centre is a mean and needn't be a level. Weight in a distant band can pull a mark far out, and the centre too.", "Densities of states are of both spins, and are converged to about 5%, except beside narrow peaks and in dips. Those at the Fermi level are averaged over about 0.1 eV, so beside a steep edge they take in its tail.", "The rest of the states lies in shells that aren't named, such as most elements' outer s, or in no orbital, as between the atoms. Most metals' empty p shells aren't projected on, so their neighbours' counts and shares take in part of that weight.", "These states are calculated without spin–orbit coupling, which would split Ir 5d.", "The remaining notes are on the crystal's structure and ground state.", "r²SCAN puts the magnetic metals Cr, Fe and Co too low in energy beside many of their compounds, so one that has been made can seem unstable, most of all where that element is among its competing phases.", "r²SCAN can give a metal moments that are too large, or that the real one lacks, and can choose the wrong order."], "caution": "The crystal's structure or ground state is in some doubt; see the notes after the results.", "structure": {"cell": {"a": 2.603, "c": 8.131}, "sites": [["Co", "1a", 0, 0, 0], ["Co", "2h", "1/3", "2/3", 0.2384], ["Ir", "1b", 0, 0, 0.5]], "relaxed_in": "r²SCAN", "starting_structure": "a calculated one from the Materials Project"}, "values": {"filled_shells": {"Co 3d": {"electrons_per_atom": 7.7, "centre_eV": -2.66, "lower_mark_eV": -4.8, "upper_mark_eV": -0.7}, "Ir 5d": {"electrons_per_atom": 8.0, "centre_eV": -3.73, "lower_mark_eV": -6.6, "upper_mark_eV": -0.7}}, "states_at_the_fermi_level_per_eV_per_atom": 0.82, "mean_states_per_eV_per_atom_in_ranges_from_the_fermi_level": {"−1.5 to 0 eV": 1.28, "−0.3 to 0 eV": 0.95, "0 to 0.3 eV": 0.76, "0 to 1.5 eV": 1.03}, "shares_at_the_fermi_level_percent": {"Co 3d": 68, "Ir 5d": 22, "the rest": 10}, "states_at_the_fermi_level_per_eV_per_atom_of_its_element": {"Co 3d": 0.74, "Ir 5d": 0.72}}, "ground_state": {"method": "r²SCAN", "program": "our DFT code", "energy_above_hull_meV_per_atom": 63, "magnetic_order": "ferromagnetic"}, "notes_on_the_results": {"notes": ["Within 1.5 eV of the Fermi level the density of states, per eV and atom and averaged over about 0.1 eV, is highest (1.72) at −0.90 eV. Within 1.5 eV of the Fermi level it is lowest (0.70) at +0.55 eV.", "The remaining notes are on the crystal's structure and ground state.", "Another structure of this formula, one built by analogy with a form of Mn₃Ir, in space group P6_3/mmc, lies 47 meV per atom below the crystal."]}, "run_times": {"this_property": ["Our DFT code, r²SCAN single point with density of states (4 atoms, 1,280 k-points, 6,728-point k-mesh for the density of states, spin-polarised): 2.6 min on 4 vCPUs (Intel Xeon)."]}}